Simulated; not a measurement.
{"formula": "Rb2Ge3Br8", "space_group": "C2/m", "property": "band gap", "method": {"name": "HSE06, without phonons or spin–orbit coupling, but for the values that name the coupling", "program": "dft", "known_error": "In our tests on 31 oxides and halides of Zn, Cd, Ga, In, Ge, Sn or Sb, HSE06's gap was nearly always narrower than the measured one, by 0.55 eV on average."}, "notes": ["HSE06's band edges were sought on its k-mesh, at points where the ground state's bands lie at or near their edges, and where its own levels pointed to a narrower gap. So a place that symmetry doesn't fix is usually taken from those bands, and is only rough.", "Coordinates of k are in the reciprocal axes of the conventional cell."], "values": {"band_gap_eV": 3.42, "gap_type": "indirect", "valence_top_at": "near k = (0.01, 0.53, 0.01)", "conduction_bottom_at": "zone-boundary point k = (1, 0, 0)", "least_direct_gap_eV": 3.54, "least_direct_gap_at": "zone-boundary point k = (1, 0, 0)", "band_gap_with_spin_orbit_eV": 3.39}, "structure": {"cell": {"a": 16.264, "b": 8.059, "c": 7.222, "beta": 106.8}, "sites": [["Rb", "4i", 0.258, 0, 0.8214], ["Ge", "2a", 0, 0, 0], ["Ge", "4h", 0, 0.257, 0.5], ["Br", "4i", 0.1099, 0, 0.3823], ["Br", "4i", 0.3962, 0, 0.555], ["Br", "8j", 0.0982, 0.2445, 0.8881]], "relaxed_in": "r²SCAN+rVV10", "starting_structure": "a calculated one from the Alexandria database"}, "ground_state": {"method": "r²SCAN+rVV10", "program": "dft", "energy_above_hull_meV_per_atom": 61, "band_gap_eV": 2.89, "magnetic_order": "none"}, "notes_on_the_results": {"notes": ["The gap with spin–orbit coupling is HSE06's, less the 0.03 eV that the coupling takes from the gap in r²SCAN on this structure."]}, "run_times": {"this_property": ["HSE06 single point with band energies (13 atoms, 30 k-points, bands at 7 k-points): 27 s on 16 vCPUs (Intel Xeon).", "r²SCAN single point, 2 runs (13 atoms): 7 s (24 k-points) and 26 s (84 k-points) on 4 vCPUs.", "r²SCAN single point with band energies, 2 runs (13 atoms, 24 k-points): 14 s (bands at 66 k-points) and 16 s (bands at 57 k-points) on 16 vCPUs (Intel Xeon).", "r²SCAN single point with band energies (13 atoms, 24 k-points, bands at 15 k-points): 11 s on 4 vCPUs (AMD EPYC).", "r²SCAN+SOC single point with band energies (13 atoms, 24 k-points, with a search for the band edges over many further k-points): 17 s on 16 vCPUs (Intel Xeon).", "Together these used 23 vCPU-minutes.", "Of these, the runs added for a study of the band edges with spin–orbit coupling (methods run: r²SCAN, r²SCAN+SOC) used 15 vCPU-minutes.", "A calculation may also rest on runs that weren't added for it."]}}